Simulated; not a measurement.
{"formula": "Ca2O(SO4)", "space_group": "C2/m", "property": "electric field gradients and quadrupole couplings", "method": {"name": "r²SCAN", "program": "dft", "known_error": "In our tests on 74 crystals, 83 quadrupole couplings of various elements lay typically 10% from the measured ones, and within 25% four times in five, though small ones can be far off."}, "notes": ["The gradients are for atoms at rest. Vzz is the tensor's principal value of largest size. A coupling is the size of eQVzz/h, for the isotope's tabulated quadrupole moment Q (Stone, IAEA, INDC(NDS)-0833, 2021). A site's number counts its element's sites in the structure's order.", "The remaining notes are on the crystal's structure and ground state.", "The gap in r²SCAN is typically 20 to 30% too narrow, by our tests."], "structure": {"cell": {"a": 12.158, "b": 5.533, "c": 6.926, "beta": 110.62}, "sites": [["Ca", "4i", 0.0076, 0, 0.7697], ["Ca", "4i", 0.3537, 0, 0.8845], ["S", "4i", 0.3147, 0, 0.3562], ["O", "4g", 0, 0.2495, 0], ["O", "4i", 0.1957, 0, 0.3654], ["O", "4i", 0.4019, 0, 0.5664], ["O", "8j", 0.1712, 0.2818, 0.7617]], "relaxed_in": "r²SCAN", "starting_structure": "a calculated one from the Open Quantum Materials Database"}, "values": {"sites": {"Ca1": {"Vzz_1e21_V_per_m2": 3.26, "asymmetry": 0.24, "isotope": "43Ca", "quadrupole_coupling_size_MHz": 3.22, "highest_NQR_line_MHz": 0.685}, "Ca2": {"Vzz_1e21_V_per_m2": 4.91, "asymmetry": 0.65, "isotope": "43Ca", "quadrupole_coupling_size_MHz": 4.85, "highest_NQR_line_MHz": 0.992}, "S": {"Vzz_1e21_V_per_m2": -1.44, "asymmetry": 0.66, "isotope": "33S", "quadrupole_coupling_size_MHz": 2.41, "highest_NQR_line_MHz": 1.29}, "O1": {"Vzz_1e21_V_per_m2": -1.86, "asymmetry": 0.66, "Vzz_axis": "along b", "isotope": "17O", "quadrupole_coupling_size_MHz": 1.15, "highest_NQR_line_MHz": 0.323}, "O2": {"Vzz_1e21_V_per_m2": 13.5, "asymmetry": 0.05, "Vzz_axis": "along a (towards a neighbouring S)", "isotope": "17O", "quadrupole_coupling_size_MHz": 8.33, "highest_NQR_line_MHz": 2.5}, "O3": {"Vzz_1e21_V_per_m2": 13.5, "asymmetry": 0.11, "Vzz_axis": "towards a neighbouring S", "isotope": "17O", "quadrupole_coupling_size_MHz": 8.36, "highest_NQR_line_MHz": 2.5}, "O4": {"Vzz_1e21_V_per_m2": 13.9, "asymmetry": 0.05, "Vzz_axis": "towards a neighbouring S", "isotope": "17O", "quadrupole_coupling_size_MHz": 8.6, "highest_NQR_line_MHz": 2.58}}}, "ground_state": {"method": "r²SCAN", "program": "dft", "energy_above_hull_meV_per_atom": 99, "magnetic_order": "none"}, "notes_on_the_results": {"notes": ["By Löwdin's projections, O2's p orbital along the axis of Vzz holds 1.45 electrons, and the two across it 1.79 each on average; O3's p orbital along the axis of Vzz holds 1.44 electrons, and the two across it 1.78 each on average; O4's p orbital along the axis of Vzz holds 1.44 electrons, and the two across it 1.79 each on average. These counts move charge from anions to cations, so they compare only between sites with like neighbours, and to about 0.03 electron. In our tests such counts followed large changes of a gradient, but not always those of about 10%."]}, "run_times": {"this_property": ["r²SCAN single point with electric field gradients (16 atoms, 200 k-points): 6 s on 16 vCPUs (AMD EPYC).", "r²SCAN single point (16 atoms, 200 k-points): 9 s on 16 vCPUs (AMD EPYC).", "Together these used 4.0 vCPU-minutes."]}}